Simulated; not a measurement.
{"title": "HCl breaking the Si–N back bond of (*N)₂SiF₂, on amorphous Si₃N₄ with 4.3 NH₂ and 4.3 NH per nm² (after 1 HF), at site 3", "sort": "cleavage of a back bond", "process": "chemical etching, by neutral molecules or atoms in a vacuum, with no ions, light or solvent", "equation": "(*N)₂SiF₂ + HCl(g) → (*N)SiClF₂ + *NH", "notation": "A star marks an atom that is bound to the rest of the solid, a dot a dangling bond, and (g) one molecule or atom in the gas.", "surface": "amorphous Si₃N₄ with 4.3 NH₂ and 4.3 NH per nm². On the reacting Si atom, F took the place of NH₂. The surface had already been through (*N)₃SiF + HF(g) → (*N)₂SiF₂ + *NH. Each earlier step gave the lowest such product that a search found, whatever its barrier. The values are those of this slab's site 3 alone, and a glass's other sites can differ widely, even with the same formula.", "molecules": ["HCl, hydrogen chloride"], "series": [{"series": "A molecule breaks one of a surface atom's bonds (the proton's relay: none; the surface: amorphous Si₃N₄ with 4.3 NH₂ and 4.3 NH per nm²; the site: 3; the bond: to *N (a back bond); the atom's end groups: F₂; the atom's bonds to the solid: 2; the earlier steps: 1 × HF)", "what_changes": "the etchant", "here": "HCl"}, {"series": "A molecule breaks one of a surface atom's bonds (the etchant: HCl; the proton's relay: none; the atom's end groups: F₂; the atom's bonds to the solid: 2; the earlier steps: 1 × HF; the kind of bond: one to the solid)", "what_changes": "the surface and its site, and where an atom has unlike bonds the one that breaks", "here": "amorphous Si₃N₄ with 4.3 NH₂ and 4.3 NH per nm²; site 3; (*N)₂SiF₂; bond to *N (a back bond)"}, {"series": "A molecule breaks one of a surface atom's bonds (the etchant: HCl; the proton's relay: none; the surface: amorphous Si₃N₄ with 4.3 NH₂ and 4.3 NH per nm²; the site: 3; the atom's end groups at first: F; the kind of bond: one to the solid; the earlier steps' gas: HF)", "what_changes": "the number of earlier steps on that atom", "here": "1, (*N)₂SiF₂, bond to *N (a back bond)"}], "method": {"slab": "The slab was cut from a glass that learned NEP potentials quenched from the melt, and that r²SCAN+rVV10 relaxed to zero stress. Its lower part is held, and the cut bonds there are capped with H. The learned PET-MAD-S 1.6 annealed both the glass and the slab's top, and r²SCAN+rVV10 then chose among several forms. For this record DFT relaxed all but the 39 held atoms of the slab's 105 (Si₃₁N₄₅H₂₇F₂), in a periodic cell of 10.73 by 10.87 Å at 87° (1.16 nm²) that is 25 Å high. The cell's sides and the held atoms' places were set beforehand, with our DFT code, another plane-wave PAW code.", "dft": "Plane-wave PAW DFT in VASP 6.6.1, with a cutoff of 500 eV, the Γ point alone, Gaussian smearing of 0.01 eV and a dipole correction. Each gas is one molecule in a box, at the same cutoff. The PAW datasets are VASP's Cl_h, F_GW_new, H_GW, N_GW_new and Si, whose projectors are applied in real space on slabs. Structures were converged on r²SCAN+rVV10's own forces, to 0.03 eV/Å unless a doubt says otherwise, by our optimiser, in which a learned potential only chooses the next point. Each energy is then a single point from a fresh start, with its total moment held at a whole number. Where a closed shell on a slab had orbitals that polarise easily, or a narrow gap, a start with opposed moments was tried too, and a triplet if that won, if the gap was narrow or, in r²SCAN+rVV10, if one atom had filled and empty levels close together. A molecule with a small gap was tried at other total moments. Other methods began from r²SCAN+rVV10's moments, and on a slab kept an open shell's total. The lowest state is given, and that search can miss a lower one. The values in HSE06-D3(BJ), rev-vdW-DF2 and RPBE are such single points on r²SCAN+rVV10's structures, and not those methods' own minima or saddles. RPBE has no dispersion term, so can put a state that dispersion binds, as it does a large adsorbed molecule, far too high. Short launches in RPBE start each run, seed its spins, and print the charges of r²SCAN+rVV10's orbitals, which they then hold still. Their energies and forces, of which VASP can warn, aren't used. HSE06's exact exchange is on VASP's coarser grid (PRECFOCK = Fast), which by an estimate puts about 1% of such cases off by 0.02 to 0.05 eV, or over 10% of a small value.", "search": "Paths were searched with the potential PET-MAD (PET-MAD-S 1.6, learned from r²SCAN without spin), with D3(BJ) added. From 2 choices of reacting atoms it relaxed 159 poses with the bonds half made, tried to climb from 9 of them to saddles, and drove the bonds from 16 other starts, and found 16 paths, repeats included. 5 of the lowest paths were then tried in DFT. The record gives one that runs downhill from the gas if there is one, and otherwise the lowest, preferring those without side reactions. Each saddle has a negative curvature in DFT, and was followed down on both sides. A lower path, or another reaction altogether, may exist. Any barrier between the gas and the path's start wasn't searched for in DFT. Beside those counts, a second search from 24 new starts, with another learned potential, offered DFT two further paths. The path that is given came from it. The lowest product was also sought by a second search, from new starts. Adsorbed forms were then sought again, by 114 relaxations on PET-MAD, this time also keeping those in which a proton passes to a base. Some began on the nearby NH₂ groups, which was only tried for hydrogen halides. DFT relaxed 2 of the new forms, which gave the adsorbed complex.", "zero_point_terms": "They are harmonic, from the vibrations of 9 atoms at and around the reacting bonds, with all the others held. DFT's are from central differences of 0.03 Å, which soften the turning of an X–H, so that a free H₂'s or HF's reads up to about 200i cm⁻¹. "}, "known_errors": ["Where 17 saddles from the same search were set against experiments, mostly for small molecules on silicon and metals, r²SCAN+rVV10's energy from the gas was off by 0.38 eV on average (70% of their mean size), and too low in 16. Against seven measured activation energies of eliminations from silanes, halodisilanes and germanes in the gas, r²SCAN+rVV10 with zero-point terms was off by 0.18 eV on average (8%), and missed our mark on the changes between like reactions (0.28 eV off, or about 100% of their mean size). On those molecules ωB97M-V (7%) and CCSD(T) (5%) met our marks. The highest step of one atom's removal didn't predict the measured activation energies of eight whole etches of Si and SiO₂, and missed our mark. Three of those, all by halogens or their atoms, had a stage for which no path to a stable product was found, and the other five were off by 0.8 eV on average (about 80%). These checks, and any counts of repeated searches, are from calculations in our DFT code, another code. The quickest 26 of 28 steps that were searched afresh in both codes had the same sort of outcome, though in one a search found only a part of the path. Their r²SCAN+rVV10 barriers and other energies differed by a mean 0.018 eV (under 2%), and by at most 0.05 eV but for two reaction energies (0.13 and 0.28 eV), whose searches probably found different products. The other 2 weren't compared.", "In a random 44 steps with a whole barrier, a harder search from another seed moved that by a mean 0.04 eV (3%), and lowered no highest saddle by over 0.05 eV, but in two it found only a barrier 0.3 or 0.5 eV (5 or 48%) higher. Of eight with a partial or stray path, it lowered one by 1.05 eV (75% of those barriers' mean). Of 11 with no barrier, it gave a saddle in one. ", "Energies are electronic ones, extrapolated to no smearing, with no zero-point, thermal or entropy terms and no spin–orbit coupling. They hold for this slab and coverage, and the slab's size wasn't varied for this case.", "A lower adsorbed form may still lie nearby. ", "A surface that earlier steps prepared may not be in its lowest form. "], "doubts": ["This is one patch of 1.2 nm² of one glass, whose sites differ from each other and from other patches'. Its top has tetrahedra that share an edge, which may be unusually reactive.", "Some of these results are doubtful; see the notes after them."], "reacting_bonds": {"mechanism_searched": "The reacting Si atom gains Cl, and the N atom from which it parts gains H.", "site_and_mechanism": "directly", "bonds_to_form": ["Si63–Cl106", "N66–H107"], "bonds_to_break": ["Cl106–H107", "Si63–N66"]}, "outcome": "One saddle was found on the path.", "values": [{"quantity": "barrier", "definition": "The energy of the saddle less that of the adsorbed complex. The path itself starts 0.66 eV above the latter, and no barrier between those two was calculated.", "eV": {"r²SCAN+rVV10": 1.82, "HSE06-D3(BJ)": 1.88, "rev-vdW-DF2": 1.7, "RPBE": 1.81}, "agreement": "The slab's 3 methods with dispersion span 0.18 eV, or 10% of r²SCAN+rVV10's value.", "zero_point_term_to_add_eV": {"r²SCAN+rVV10": -0.01}}, {"quantity": "saddle's energy from the gas", "definition": "The energy of the saddle less that of the reactants apart. It's negative where the saddle lies below the gas's level.", "eV": {"r²SCAN+rVV10": 0.88, "HSE06-D3(BJ)": 0.91, "rev-vdW-DF2": 0.84, "RPBE": 1.45}, "agreement": "The slab's 3 methods with dispersion agree on the sign, and span 0.07 eV, or 8% of r²SCAN+rVV10's value. RPBE, without dispersion, has the same sign as r²SCAN+rVV10.", "zero_point_term_to_add_eV": {"r²SCAN+rVV10": 0.14}}, {"quantity": "reverse barrier", "definition": "The energy of the saddle less that of the path's end.", "eV": {"r²SCAN+rVV10": 0.25, "HSE06-D3(BJ)": 0.3, "rev-vdW-DF2": 0.1, "RPBE": 0.02}, "agreement": "The slab's 3 methods with dispersion span 0.20 eV, or 80% of r²SCAN+rVV10's value.", "zero_point_term_to_add_eV": {"r²SCAN+rVV10": -0.02}}, {"quantity": "adsorption energy", "definition": "The energy of the adsorbed complex less that of the reactants apart. It's negative where the gas binds, and includes a proton's move to a base. Only places near the reacting sites were searched.", "eV": {"r²SCAN+rVV10": -0.94, "HSE06-D3(BJ)": -0.96, "rev-vdW-DF2": -0.87, "RPBE": -0.36}, "agreement": "The slab's 3 methods with dispersion agree on the sign, and span 0.09 eV, or 10% of r²SCAN+rVV10's value. RPBE, without dispersion, has the same sign as r²SCAN+rVV10.", "zero_point_term_to_add_eV": {"r²SCAN+rVV10": 0.15}}, {"quantity": "reaction energy", "definition": "The energy of the path's end less that of the reactants apart. It's negative where the step releases energy. The product is the minimum in which this path ends, and may not be the lowest.", "eV": {"r²SCAN+rVV10": 0.63, "HSE06-D3(BJ)": 0.62, "rev-vdW-DF2": 0.74, "RPBE": 1.44}, "agreement": "The slab's 3 methods with dispersion agree on the sign, and span 0.12 eV, or 19% of r²SCAN+rVV10's value. RPBE, without dispersion, has the same sign as r²SCAN+rVV10.", "zero_point_term_to_add_eV": {"r²SCAN+rVV10": 0.16}}, {"quantity": "reaction energy to the lowest product found", "definition": "The same equation's energy, to the lowest product of a separate search over sites and conformers, which a learned potential proposed and DFT relaxed. No path to that product was calculated. This case's series take this value. Its route or site: directly. In it N45 is bonded to H107, Si40 and Si42; Si63 is bonded to F104, F103, N66, N100 and Cl106; Cl106 is bonded to Si63; H107 is bonded to N45. The lowest product also has Si63–N100 formed, which its energy includes.", "eV": {"r²SCAN+rVV10": -0.88, "HSE06-D3(BJ)": -0.86, "rev-vdW-DF2": -0.79, "RPBE": -0.47}, "agreement": "The slab's 3 methods with dispersion agree on the sign, and span 0.09 eV, or 10% of r²SCAN+rVV10's value. RPBE, without dispersion, has the same sign as r²SCAN+rVV10."}], "rate_constants": {"about": "log₁₀ of rates in s⁻¹ over one saddle at one site, by harmonic transition-state theory. Each takes its method's energies, and r²SCAN+rVV10's quantum vibrations of the atoms that the zero-point terms cover, with those under 50 cm⁻¹ raised to that. The spread is that of the methods with dispersion. It isn't the whole error, since tunnelling, other paths, anharmonic motion and the other atoms' entropy are left out. None is given where a barrier is too low for the theory, or from a molecule that the method binds by under 3kT. They haven't been checked against measurements, and aren't rates of growth or etching.", "tables": [{"of": "From the gas over the saddle. It's for a free site and an ideal gas at 1 Torr, and holds while adsorbed molecules mostly desorb again. None is given where they would mostly fill the site.", "rates": [{"celsius": 250, "log10_per_second": {"r²SCAN+rVV10": -7.7, "HSE06-D3(BJ)": -8.0, "rev-vdW-DF2": -7.3, "RPBE": -13.3}, "spread_in_decades": 0.7}, {"celsius": 600, "log10_per_second": {"r²SCAN+rVV10": -3.8, "HSE06-D3(BJ)": -4.0, "rev-vdW-DF2": -3.6, "RPBE": -7.1}, "spread_in_decades": 0.4}]}, {"of": "From the adsorbed complex over the saddle. The molecule can desorb instead, so this doesn't rank gases by how readily they react. ", "rates": [{"celsius": 25, "log10_per_second": {"r²SCAN+rVV10": -18.7, "HSE06-D3(BJ)": -19.6, "rev-vdW-DF2": -16.6, "RPBE": -18.5}, "spread_in_decades": 3.0}, {"celsius": 250, "log10_per_second": {"r²SCAN+rVV10": -5.5, "HSE06-D3(BJ)": -6.0, "rev-vdW-DF2": -4.3, "RPBE": -5.4}, "spread_in_decades": 1.7}, {"celsius": 600, "log10_per_second": {"r²SCAN+rVV10": 1.6, "HSE06-D3(BJ)": 1.3, "rev-vdW-DF2": 2.3, "RPBE": null}, "spread_in_decades": 1.0}]}, {"of": "Backwards from the path's end over the saddle.", "rates": [{"celsius": 25, "log10_per_second": {"r²SCAN+rVV10": 8.4, "HSE06-D3(BJ)": 7.7, "rev-vdW-DF2": 11.0, "RPBE": null}, "spread_in_decades": 3.3}, {"celsius": 250, "log10_per_second": {"r²SCAN+rVV10": 10.2, "HSE06-D3(BJ)": 9.7, "rev-vdW-DF2": 11.6, "RPBE": null}, "spread_in_decades": 1.9}, {"celsius": 600, "log10_per_second": {"r²SCAN+rVV10": 11.1, "HSE06-D3(BJ)": 10.8, "rev-vdW-DF2": 12.0, "RPBE": null}, "spread_in_decades": 1.2}]}]}, "notes": ["In the adsorbed complex a proton is already shared or has passed to a base, and no other bond has changed. That is the lowest state found before the highest saddle."], "states": {"about": "All of these are r²SCAN+rVV10's, unless a key names another method. An atom's number is its place in the cell, and a bonded neighbour is any atom within about 1.3 times the sum of the covalent radii, which at a saddle can be a mere contact. Energies count from the surface before the step, with any arriving gas far away. An imaginary wavenumber is from DFT's curvature along a direction that the optimiser's model gave, so its size is roughly a lower limit. Stiff vibrations are the harmonic ones above 1300 cm⁻¹, of the atoms around the reacting bonds alone. A slab's gap and edges are those of the whole thin slab at its k-points, surface states and underside included, so they aren't the material's own. Where a molecule has no bound empty level, its LUMO is a state of its box. The dipole is the whole cell's, and is positive where its positive end is on top. Bader's charges are from VASP's smooth valence density, in basins that critic2 found, and in tests lay up to 0.23 e from those of our DFT code (about 6% of Si's, and 10% of H's). ", "in_order": [{"state": "the surface before the step", "is": "a minimum", "lengths_Å": {"Si63–N66": 1.73}, "bonded_neighbours_Å": {"Si63": "F104 1.59, F103 1.61, N66 1.73, N45 1.75", "N66": "Si63 1.73, Si71 1.76, Si51 1.76"}, "bader_charges_e": {"Si63": 3.18, "N66": -2.32}, "gap_eV": {"r²SCAN+rVV10": 4.02, "HSE06-D3(BJ)": 4.71}, "band_edges_from_the_vacuum_eV": {"r²SCAN+rVV10": {"highest_filled": -4.89, "lowest_empty": -0.87}, "HSE06-D3(BJ)": {"highest_filled": -5.53, "lowest_empty": -0.82}}, "dipole_e_Å": 0.21}, {"state": "the arriving gas", "is": "a molecule of HCl", "lengths_Å": {"Cl106–H107": 1.28}, "stiff_vibrations_per_cm": [2979], "bonded_neighbours_Å": {"Cl106": "H107 1.28", "H107": "Cl106 1.28"}, "bader_charges_e": {"Cl106": -0.3, "H107": 0.3}, "homo_lumo_gap_eV": {"r²SCAN+rVV10": 7.79, "HSE06-D3(BJ)": 8.3}}, {"state": "the adsorbed complex", "is": "a minimum off the path, the lowest that was found before the step's heavy atoms react, which may lie at another site", "energy_eV": -0.94, "lengths_Å": {"Cl106–H107": 2.17, "H107–N70": 1.05, "H107–Si60": 2.37}, "stiff_vibrations_per_cm": [2868], "bonded_neighbours_Å": {"Si60": "N56 1.68, N67 1.70, N39 1.74, N70 1.87", "N70": "H107 1.05, Si69 1.80, Si60 1.87, Si71 1.93", "Cl106": "none", "H107": "N70 1.05"}, "bader_charges_e": {"Si60": 3.07, "N70": -2.09, "Cl106": -0.82, "H107": 0.52, "sum over the atoms from the gas": -0.3}, "gap_eV": {"r²SCAN+rVV10": 4.22, "HSE06-D3(BJ)": 5.07}, "dipole_e_Å": -0.49, "other_bonds_since_the_reactants": "N70–H107 formed"}, {"state": "the path's start", "is": "a minimum", "energy_eV": -0.28, "lengths_Å": {"Si63–Cl106": 3.98, "N66–H107": 2.15, "Cl106–H107": 1.31, "Si63–N66": 1.74}}, {"state": "the saddle", "is": "a saddle", "energy_eV": 0.88, "lengths_Å": {"Si63–Cl106": 2.38, "N66–H107": 1.04, "Cl106–H107": 2.03, "Si63–N66": 2.03}, "angles_deg": {"H107–Cl106–Si63": 62, "N66–Si63–Cl106": 78, "Cl106–H107–N66": 128, "Si63–N66–H107": 91}, "stiff_vibrations_per_cm": [3105], "bonded_neighbours_Å": {"Si63": "F104 1.59, F103 1.62, N45 1.82, N66 2.03, Cl106 2.38", "N66": "H107 1.04, Si51 1.83, Si71 1.86, Si63 2.03", "Cl106": "Si63 2.38", "H107": "N66 1.04"}, "bader_charges_e": {"Si63": 3.08, "N66": -2.02, "Cl106": -0.72, "H107": 0.47, "sum over the atoms from the gas": -0.25}, "gap_eV": {"r²SCAN+rVV10": 3.59, "HSE06-D3(BJ)": 4.48}, "dipole_e_Å": -0.12}, {"state": "the path's end", "is": "a minimum", "energy_eV": 0.63, "lengths_Å": {"Si63–Cl106": 2.08, "N66–H107": 1.02, "Cl106–H107": 2.39, "Si63–N66": 2.79}, "stiff_vibrations_per_cm": [3386], "bonded_neighbours_Å": {"Si63": "F104 1.58, F103 1.59, N45 1.73, Cl106 2.08", "N66": "H107 1.02, Si51 1.75, Si71 1.75", "Cl106": "Si63 2.08", "H107": "N66 1.02"}, "bader_charges_e": {"Si63": 3.13, "N66": -1.94, "Cl106": -0.76, "H107": 0.41, "sum over the atoms from the gas": -0.35}, "gap_eV": {"r²SCAN+rVV10": 3.98, "HSE06-D3(BJ)": 4.71}, "dipole_e_Å": 0.16}]}, "structures": {"about": "Positions in Å of the reacting groups and the atoms that hold them, with the vacuum along +z. The minima and saddles are r²SCAN+rVV10's. The slab is periodic in its plane, so two bonded atoms may be printed a cell apart.", "the path's start": "N45 2.39 5.38 11.41; Si51 3.68 2.45 11.63; Si63 2.20 4.51 12.91; N66 2.35 2.78 12.78; Si71 1.26 1.46 13.25; F103 3.41 4.98 13.86; F104 0.98 4.95 13.82; Cl106 3.73 2.38 15.91; H107 3.32 2.60 14.69", "the saddle": "N45 2.42 5.35 11.49; Si51 3.75 2.45 11.58; Si63 2.33 4.77 13.21; N66 2.44 2.77 12.82; Si71 1.24 1.44 13.26; F103 2.93 6.14 13.84; F104 0.88 4.81 13.84; Cl106 3.45 3.94 15.15; H107 3.03 2.62 13.66", "the path's end": "N45 2.47 5.48 11.58; Si51 3.72 2.41 11.61; Si63 2.25 5.30 13.29; N66 2.44 2.56 12.78; Si71 1.28 1.34 13.26; F103 2.06 6.65 14.11; F104 1.00 4.54 13.88; Cl106 3.91 4.76 14.43; H107 2.94 2.72 13.66"}, "notes_on_the_results": {"doubts": ["The path's start lies 0.66 eV above the adsorbed complex. No path up to it was converged, so a higher saddle may lie there."]}, "run_times": ["r²SCAN+rVV10 relaxation in VASP, with the learned potential PET-MAD choosing the steps, 2 runs (103 atoms): 256 to 297 s each on 16 vCPUs (AMD EPYC).", "r²SCAN+rVV10 single point in VASP, after a rough start in RPBE, 18 runs (103 to 107 atoms): 170 to 414 s each on 32 vCPUs (AMD EPYC, Intel Xeon).", "search for the lowest product with the learned potential PET-MAD and D3(BJ), 2 runs (105 to 107 atoms): 609 to 641 s each on 16 vCPUs (AMD EPYC).", "r²SCAN+rVV10 relaxation of a molecule in VASP, with the learned potential PET-MAD choosing the steps, 2 runs (2 atoms): 57 to 112 s each on 8 vCPUs (AMD EPYC).", "r²SCAN+rVV10 single point of a molecule in VASP, after a rough start in RPBE, 2 runs (2 atoms): 91 to 94 s each on 8 vCPUs (AMD EPYC).", "r²SCAN+rVV10 relaxation in VASP, with the learned potential PET-MAD choosing the steps, 15 runs (105 to 107 atoms): 150 to 1,713 s each on 32 vCPUs (AMD EPYC, Intel Xeon).", "relaxations with the learned potential PET-MAD and D3(BJ) (105 atoms): 721 s on 8 vCPUs (AMD EPYC).", "search for the step's paths with the learned potential PET-MAD and D3(BJ) (107 atoms): 5,242 s on 16 vCPUs (AMD EPYC).", "starts for a second search with the learned potential PET-MAD and D3(BJ) (107 atoms): 562 s on 8 vCPUs (AMD EPYC).", "searches for saddles and their ends with a learned potential, and not DFT (107 atoms): 70 s on one shared H100.", "single points on a second search's paths with the learned potential PET-MAD and D3(BJ) (107 atoms): 204 s on 4 vCPUs (AMD EPYC).", "r²SCAN+rVV10 search for saddles and their ends in VASP, with the learned potential PET-MAD choosing the steps (107 atoms): 4,575 s on 32 vCPUs (AMD EPYC).", "first guesses at the step's saddles with the learned potential PET-MAD and D3(BJ) (107 atoms): 459 s on 16 vCPUs (AMD EPYC).", "relaxations with a learned potential, and not DFT (107 atoms): 39 s on one shared H100.", "checks of the proposed structures with the learned potential PET-MAD and D3(BJ) (107 atoms): 37 s on 8 vCPUs (Intel Xeon).", "rev-vdW-DF2 single point in VASP, after a rough start in RPBE, 6 runs (105 to 107 atoms): 93 to 169 s each on 16 vCPUs (AMD EPYC, Intel Xeon).", "RPBE single point in VASP, after a rough start in RPBE, 6 runs (105 to 107 atoms): 76 to 143 s each on 16 vCPUs (AMD EPYC).", "HSE06-D3(BJ) single point in VASP, after a rough start in RPBE, 6 runs (105 to 107 atoms): 168 to 779 s each on 32 vCPUs (AMD EPYC, Intel Xeon).", "rev-vdW-DF2 single point of a molecule in VASP, after a rough start in RPBE (2 atoms): 48 s on 8 vCPUs (AMD EPYC).", "RPBE single point of a molecule in VASP, after a rough start in RPBE (2 atoms): 26 s on 8 vCPUs (AMD EPYC).", "HSE06-D3(BJ) single point of a molecule in VASP, after a rough start in RPBE (2 atoms): 37 s on 8 vCPUs (AMD EPYC).", "r²SCAN+rVV10 force constants by finite differences in VASP, 5 runs (105 to 107 atoms): 1,787 to 5,053 s each on 32 vCPUs (AMD EPYC, Intel Xeon).", "r²SCAN+rVV10 force constants by finite differences in VASP (2 atoms): 359 s on 8 vCPUs (AMD EPYC).", "search for adsorbed complexes with the learned potential PET-MAD and D3(BJ) (107 atoms): 902 s on 16 vCPUs (AMD EPYC)."]}